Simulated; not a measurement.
{"formula": "Pd8AuAl2", "space_group": "Immm", "property": "orbital make-up of the electronic states", "method": {"name": "r²SCAN, with Löwdin's projections of the states", "program": "our DFT code", "known_error": "In our tests on 61 crystals, our DFT code and VASP agreed within 0.05 eV on a centre and 1 point on a share nine times in ten, but another choice of orbitals often changes a share by 10 to 60% of itself, and typically moves a centre by 0.1 eV, or by 0.3 for an early metal's d and 0.7 for a metal's p."}, "notes": ["Our DFT code projects the states on free atoms' orbitals, made orthogonal by Löwdin's method, and our own script averages over energy, so counts and shares are approximate.", "A shell's centre is the mean energy of the middle 80% of its filled states, over all its element's atoms, and its marks are the means around their 10% and 90% points. Its count includes its share of the bonds, so a formally empty shell has one too.", "Energies are from the Fermi level, and states are counted down to −12 eV, or −17 for Al 3p. A shell may have gaps between its marks, so its centre is a mean and needn't be a level. Weight in a distant band can pull a mark far out, and the centre too.", "Densities of states are of both spins, and are converged to about 5%, except beside narrow peaks and in dips. Those at the Fermi level are averaged over about 0.1 eV, so beside a steep edge they take in its tail.", "The rest of the states lies in shells that aren't named, such as most elements' outer s, or in no orbital, as between the atoms. Most metals' empty p shells aren't projected on, so their neighbours' counts and shares take in part of that weight.", "These states are calculated without spin–orbit coupling, which would split Au 5d."], "values": {"filled_shells": {"Pd 4d": {"electrons_per_atom": 9.4, "centre_eV": -2.59, "lower_mark_eV": -4.8, "upper_mark_eV": -0.7}, "Au 5d": {"electrons_per_atom": 9.7, "centre_eV": -4.29, "lower_mark_eV": -5.5, "upper_mark_eV": -1.5}, "Al 3p": {"electrons_per_atom": 1.9, "centre_eV": -3.73, "lower_mark_eV": -5.7, "upper_mark_eV": -1.0}}, "states_at_the_fermi_level_per_eV_per_atom": 0.38, "mean_states_per_eV_per_atom_in_ranges_from_the_fermi_level": {"−1.5 to 0 eV": 1.33, "−0.3 to 0 eV": 0.58, "0 to 0.3 eV": 0.34, "0 to 1.5 eV": 0.29}, "shares_at_the_fermi_level_percent": {"Pd 4d": 62, "Al 3p": 13, "Au 5d": 4, "the rest": 21}, "states_at_the_fermi_level_per_eV_per_atom_of_its_element": {"Pd 4d": 0.32, "Au 5d": 0.18, "Al 3p": 0.28}}, "structure": {"cell": {"a": 4.043, "b": 6.89, "c": 12.027}, "sites": [["Pd", "4g", 0, 0.3065, 0], ["Pd", "4i", 0, 0, 0.1534], ["Pd", "8l", 0, 0.2167, 0.3399], ["Au", "2b", 0, 0.5, 0.5], ["Al", "4j", 0.5, 0, 0.3054]], "relaxed_in": "r²SCAN", "starting_structure": "a calculated one from the Alexandria database"}, "ground_state": {"method": "r²SCAN", "program": "our DFT code", "energy_above_hull_meV_per_atom": 31, "magnetic_order": "none"}, "notes_on_the_results": {"notes": ["Within 1.5 eV of the Fermi level the density of states, per eV and atom and averaged over about 0.1 eV, is highest (1.80) at −1.20 eV. Within 1.5 eV of the Fermi level it is lowest (0.24) at +0.95 eV.", "The remaining notes are on the crystal's structure and ground state.", "Another structure of this formula, one from Alexandria in space group C2/m, lies 31 meV per atom below the crystal."]}, "run_times": {"this_property": ["Our DFT code, r²SCAN single point with density of states (11 atoms, 9×9×9 k-mesh, 17×17×17 k-mesh for the density of states): 56 s on 16 vCPUs (Intel Xeon)."]}}